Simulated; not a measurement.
{"formula": "Ga2AsP", "space_group": "P-4m2", "property": "point defect", "of": {"defect": "Mg on Ga's site"}, "method": {"name": "r²SCAN supercell at one k-point, searched from several starting structures in PBEsol, corrected for its size, and set against HSE06's band edges", "program": "VASP 6.6.1, with our DFT code for the band edges and the permittivity, and pydefect 0.10.1 for the correction", "known_error": "Twenty-four acceptors' levels were 0.26 eV from measured ones on average, and mostly too deep; formation energies were 0.5 eV off for Schottky and Frenkel pairs, nearly all in halides, and a like calculation of neutral oxygen vacancies was 0.8 eV off."}, "notes": ["Charges from +1 to −1 were calculated, in a supercell of 48 atoms whose images lie 10.4 Å apart. There, at one mean-value k-point, away from Γ, VASP relaxed seven defect structures with PBEsol, and then, with r²SCAN, the best at each charge that the defect held. A relaxation stops, often at its first step in the second functional, once it is predicted to gain under 4 meV more in the first or 8 meV in the second, and that gain is counted. One that runs out of steps may have up to 50 meV left. The size correction (after Kumagai and Oba) uses a static permittivity of 12.3.", "Only the nearest neighbours are listed, so longer bonds may be left out.", "The remaining notes are on the crystal's structure and ground state.", "The gap in r²SCAN is typically 20 to 30% too narrow, by our tests."], "caution": "Some of these results are doubtful; see the notes after them.", "values": {"host_band_gap_eV": 1.89, "stable_charges": [0, -1], "further_charges_may_be_stable": true, "transition_levels": [{"charges": "0/-1", "above_valence_band_eV": null, "below_conduction_band_eV": null}], "formation_energy_with_fermi_level_at_valence_band_top_eV": {"0": null, "-1": 1.26}, "formation_energy_with_fermi_level_in_mid_gap_eV": 0.31, "growth_for_these_energies": {"favours_the_defect": "most", "chemical_potentials_from_elements_at_0_K_eV": {"Mg": -1.28, "Ga": -0.85}, "in_equilibrium_with": ["the phases into which the crystal would decompose, in its place", "solid GaP from the Materials Project", "solid Mg₃As₂ from the Materials Project", "solid MgAs₄ from the Materials Project"]}}, "structure": {"cell": {"a": 3.929, "c": 5.559}, "sites": [["Ga", "2g", 0, 0.5, 0.2585], ["As", "1a", 0, 0, 0], ["P", "1c", 0.5, 0.5, 0.5]], "relaxed_in": "r²SCAN", "starting_structure": "an ordered model of a disordered alloy, made by putting other elements into a structure from the Materials Project or the Crystallography Open Database and relaxing it with the learned potential PET-OMat"}, "ground_state": {"method": "r²SCAN", "program": "our DFT code", "energy_above_hull_meV_per_atom": 8, "magnetic_order": "none"}, "notes_on_the_results": {"notes": ["Aligned by the mean electrostatic potential, HSE06's valence-band top lies 0.20 eV below r²SCAN's, and its conduction-band bottom 0.14 eV above r²SCAN's, whose gap is 1.55 eV with the supercell's settings. Unless it is said below, a deep level stays put while those edges move, so its depth changes by that edge's shift.", "The level (0/−1) isn't settled: at a charge of 0, the search for a trapped hole found only one that has at most a quarter of its orbital on any one atom, and whose depth this method can't give. It isn't known whether the defect can turn positive.", "At a charge of −1, it has 2 P at 2.46 Å and 2 As at 2.51 Å, where Ga had 2 P at 2.38 Å and 2 As at 2.43 Å.", "These energies put the crystal 8 meV per atom above its competing phases of other formulas, which is within the functional's error, so it is taken as level with them, which narrows the chemical potentials' range or fixes them.", "These further numbers aren't settled. By r²SCAN's own states, at +1, 0 and −1, (0/−1) lies 0.13 eV inside the valence band. A carrier in a wide orbital is counted from its band edge there, and moves with it from r²SCAN to HSE06. The energy of a hole in a wide orbital depends on the cell. At its one k-point, the perfect crystal's highest filled level lies 0.53 eV below the valence-band top. At a charge of 0 the search for a trapped hole found one that is bound by 0.10 eV, but only 22% of it lies on its leading atom. The distortion that traps the hole costs 0.18 eV, so that its light would peak at 1.61 eV.", "These numbers aren't settled, and are only for information. With the Fermi level at the valence-band top, the formation energy came out at 1.23 eV or less at a charge of 0. A bound isn't a run's energy, but that of the next charge with a weakly bound carrier added.", "With the Fermi level at the valence-band top, the formation energy is 3.04 eV at a charge of +1. By these runs that charge is never stable, and in a larger cell the defect may not keep it.", "With the Fermi level less than 0.64 eV below the conduction-band bottom its energy is below zero, so it would form until it had pushed the Fermi level back.", "Another form of this crystal is 4 meV per atom lower, so this one may be unstable to a distortion that this supercell can't hold."]}, "run_times": {"this_property": ["Our DFT code, r²SCAN single point (4 atoms, 96 k-points): 5 s on 4 vCPUs (AMD EPYC).", "Our DFT code, HSE06 single point with band energies (4 atoms, 108 k-points, bands at 1 k-point): 13 s on 16 vCPUs (AMD EPYC).", "Our DFT code, r²SCAN single point with band energies (4 atoms, 216 k-points, bands at 4 k-points): 7 s on 4 vCPUs (AMD EPYC).", "Our DFT code, r²SCAN DFPT Γ-point phonons, permittivity and Born charges with their ground state (4 atoms, 245 k-points, 1,183-point k-mesh for the density and further k-points of its own for the field's response): 41 s on 4 vCPUs (AMD EPYC).", "pydefect, finite-size charge corrections, 10 runs: 2 to 3 s each on 4 vCPUs (AMD EPYC), summing to 21 s.", "Its runs, timed or not, include those on the perfect crystal, and any on an element, but not those behind its hull of competing phases."]}}